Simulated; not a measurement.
{"material": "Zr₅Ge₃ on GaP(001)", "family": "metallic compounds on III–V and II–VI semiconductors", "design": {"semiconductor": "GaP", "face": "(001)", "contact": "Zr5Ge3"}, "name": "Zr₅Ge₃ on GaP(001)", "semiconductor": "GaP", "semiconductor_face": "(001)", "contact": "Zr5Ge3", "contact_structure": "Mn₅Si₃ type", "contact_space_group": "P6_3/mcm", "spin": "none, so any magnetic order is left out", "terminating_element": null, "segregated_element": null, "method": "Periodic cells of alternating semiconductor and contact, each with two interfaces and its own orientation of the contact, which takes the strain. The learned potential PET-MAD chose each cell's endings and arrangement. Our DFT code then relaxed all but the semiconductor's middle in r²SCAN (PAW, 480 eV). A barrier joins r²SCAN's Fermi level to the bulk's HSE06 band edges through the electrostatic potential in that middle, with spin–orbit coupling in the valence edge. It and the interface energy are means of the cell's two interfaces. The interface energy is against the bulk semiconductor and the strained contact, whose strain energy is the learned potential's, at the chemical potentials given, which are in the middle of any range that is left free, and against the pure element for any added atoms. That with no reservoir has each cell at the potentials that favour it least, of those that the two crystals allow. A relaxation has settled once its forces are under 0.12 eV/Å and the next step promises under 0.03 eV, or once they are under 0.35 eV/Å and two steps have gained under 0.03 eV.", "check_against_measurements": {"summary": "This method failed its comparison with measurements on such contacts. Against 47 published barriers of cleanly laid contacts on III–V crystals, nearly all pure metals and two on an antimony-covered face, it was 0.30 eV off (root mean square), and 0.19 eV too low on average. The difference between two contacts on one crystal was 0.22 eV off, which is worse than the 0.17 eV of predicting none, though the difference between two semiconductors under one metal did beat that. These compounds, the ordered alloys and interface energies are unchecked. So these values are this method's, and aren't known to be a real contact's.", "properties": {}}, "notes": ["every interface is clean and at 0 K; the search lets the outer 3 to 4 Å of each crystal mix, which for a reactive metal can take up most or all of the contact, as that may be only 11 Å thick", "the search is short and can miss the lowest arrangement, and the barriers have no image lowering or band bending", "the k-mesh is shifted to leave out the zone's centre, so states at a band's very edge aren't sampled; a negative barrier means that the Fermi level lies in the band, and its size is rough", "VASP supplied the band edges' small steps from the k-mesh to the true extrema, and the spin–orbit shift"], "caution": "Some of these results are doubtful; see the notes after them.", "electron_barrier_eV": 1.13, "hole_barrier_eV": 1.11, "hse06_band_gap_eV": 2.23, "interface_energy_J_per_m2": 0.03, "interface_energy_with_no_reservoir_J_per_m2": 1.3, "values_are": "means over the cells", "cells_without_a_result": 0, "barrier_standard_error_eV": 0.11, "barrier_standard_error_is": "from the difference between a cell's two interfaces", "chemical_potentials_against_the_elements_eV": {"Ga": -0.53, "P": -0.53, "Zr": -0.71, "Ge": -1.18}, "cells": [{"contact_face": "(10-10)", "contact_strains_percent": [1.1, -2.9], "area_angstrom2": 89.1, "formula": "Ga48Ge16P55Zr41", "electron_barrier_eV": 1.07, "hole_barrier_eV": 1.16, "interface_energy_J_per_m2": 0.11, "rough_electron_barriers_at_the_semiconductors_upper_and_lower_faces_from_the_field_in_its_middle_eV": [0.95, 1.19], "k_mesh": [6, 2, 1], "largest_force_eV_per_angstrom": 0.114, "relaxation_settled": true, "thickest_mixed_layer_angstrom": 3.3, "contact_atoms": 57, "contact_atoms_over_3.6_angstrom_from_the_semiconductors": 25, "structure_from_the_learned_potential": {"lattice_angstrom": [[3.854, 3.854, 0.0], [-11.561, 11.561, 0.0], [-0.131, 2.664, 35.956]], "species": ["Ge", "Zr", "Zr", "Zr", "Ge", "Ge", "Ge", "P", "Zr", "Zr", "Zr", "Zr", "Zr", "Zr", "Zr", "P", "P", "P", "P", "Zr", "Zr", "P", "Ga", "Ga", "Ga", "Ga", "Ga", "P", "P", "P", "P", "P", "P", "Ga", "Ga", "Ga", "Ga", "Ga", "Ga", "Ga", "P", "P", "P", "P", "P", "P", "Ga", "Ga", "Ga", "Ga", "Ga", "Ga", "P", "P", "P", "P", "P", "P", "Ga", "Ga", "Ga", "Ga", "Ga", "Ga", "P", "P", "P", "P", "P", "P", "Ga", "Ga", "Ga", "Ga", "Ga", "Ga", "P", "P", "P", "P", "P", "P", "Ga", "Ga", "Ga", "Ga", "Ga", "Ga", "P", "P", "P", "P", "P", "P", "Ga", "Ga", "Ga", "Ga", "Ga", "Ga", "P", "P", "P", "P", "P", "P", "Ga", "Ga", "Ga", "Ga", "Zr", "Ga", "Ga", "P", "P", "P", "P", "P", "Zr", "P", "Zr", "Zr", "Zr", "P", "Zr", "Zr", "Zr", "Zr", "Ge", "Ge", "Ge", "Zr", "Zr", "Ge", "Zr", "Zr", "Zr", "Zr", "Zr", "Zr", "Zr", "Zr", "Zr", "Zr", "Ge", "Ge", "Ge", "Ge", "Ge", "Ge", "Ge", "Ge", "Zr", "Zr", "Zr", "Zr", "Zr", "Zr", "Zr", "Zr"], "cartesian_positions_angstrom": [[-0.264, 4.659, -13.584], [-7.244, 8.008, -13.669], [-1.37, 1.987, -13.637], [-8.206, 12.793, -13.601], [-6.084, 10.712, -13.56], [-9.336, 10.06, -13.538], [-3.362, 4.172, -13.638], [-2.853, 9.33, -13.584], [-2.166, 6.853, -13.563], [-4.799, 6.161, -12.042], [-4.436, 9.356, -11.553], [-10.654, 11.444, -11.524], [1.245, 3.408, -11.547], [-7.661, 10.36, -11.225], [-5.653, 12.226, -11.183], [-6.743, 7.86, -11.133], [-0.863, 1.709, -11.014], [-8.307, 13.08, -10.964], [-0.194, 5.591, -10.329], [-2.24, 3.993, -11.201], [-1.989, 7.504, -10.23], [-3.898, 5.495, -9.778], [-2.703, 10.062, -9.268], [-9.818, 13.503, -9.015], [-6.08, 9.884, -8.93], [1.705, 5.596, -8.884], [-9.04, 9.878, -8.818], [-1.905, 3.551, -7.348], [-5.729, 11.765, -7.515], [1.992, 3.763, -7.511], [-5.877, 7.837, -7.636], [-1.97, 7.655, -7.512], [-9.601, 11.691, -7.503], [-1.894, 5.504, -8.419], [-7.697, 7.726, -6.136], [-7.65, 11.614, -6.141], [-0.067, 7.7, -6.106], [-3.939, 7.688, -6.195], [0.055, -0.006, -6.116], [0.086, 3.824, -6.087], [-7.708, 9.634, -4.769], [-7.708, 13.488, -4.769], [-3.854, 5.781, -4.769], [-3.854, 9.634, -4.769], [0.0, 1.927, -4.769], [0.0, 5.781, -4.769], [-5.781, 5.781, -3.406], [-5.781, 9.634, -3.406], [1.927, 5.781, -3.406], [-1.927, 5.781, -3.406], [-9.634, 9.634, -3.406], [1.927, 1.927, -3.406], [-5.781, 7.708, -2.044], [-5.781, 11.561, -2.044], [-1.927, 3.854, -2.044], [-1.927, 7.708, -2.044], [-9.634, 11.561, -2.044], [1.927, 3.854, -2.044], [0.0, 7.708, -0.681], [-3.854, 7.708, -0.681], [0.0, 0.0, -0.681], [0.0, 3.854, -0.681], [-3.854, 11.561, -0.681], [-7.708, 11.561, -0.681], [-3.854, 5.781, 0.681], [-3.854, 9.634, 0.681], [0.0, 1.927, 0.681], [0.0, 5.781, 0.681], [-7.708, 9.634, 0.681], [-7.708, 13.488, 0.681], [1.927, 5.781, 2.044], [-1.927, 5.781, 2.044], [-9.634, 9.634, 2.044], [1.927, 1.927, 2.044], [-5.781, 5.781, 2.044], [-5.781, 9.634, 2.044], [-1.927, 3.854, 3.406], [-1.927, 7.708, 3.406], [-9.634, 11.561, 3.406], [1.927, 3.854, 3.406], [-5.781, 7.708, 3.406], [-5.781, 11.561, 3.406], [0.0, 0.0, 4.769], [0.0, 3.854, 4.769], [-3.854, 11.561, 4.769], [-7.708, 11.561, 4.769], [0.0, 7.708, 4.769], [-3.854, 7.708, 4.769], [-0.045, 1.903, 6.139], [-0.109, 5.745, 6.114], [-7.669, 9.688, 6.154], [-7.68, 13.491, 6.17], [-3.868, 5.762, 6.129], [-3.771, 9.661, 6.142], [-5.694, 9.73, 7.446], [1.796, 5.65, 7.429], [1.91, 1.983, 7.467], [-9.582, 9.71, 7.513], [-1.859, 9.567, 7.562], [-2.011, 5.691, 7.547], [-5.558, 7.792, 8.754], [-2.109, 3.657, 8.82], [1.79, 3.798, 8.913], [-5.68, 11.652, 8.92], [-1.934, 7.596, 8.981], [-9.874, 11.76, 9.043], [-7.418, 7.891, 10.047], [-0.178, 3.065, 10.03], [-0.059, 6.979, 10.288], [-3.838, 7.935, 10.351], [-9.548, 9.75, 10.629], [-0.366, 0.406, 10.591], [-8.268, 12.555, 10.717], [-7.047, 10.091, 11.21], [-3.018, 9.873, 11.355], [-0.992, 4.972, 11.335], [-4.148, 7.281, 12.711], [0.163, 7.25, 12.719], [-0.923, 2.429, 12.751], [-9.87, 13.171, 12.764], [1.002, 4.326, 12.883], [-5.114, 10.03, 12.988], [-7.048, 8.103, 13.0], [-5.836, 12.726, 13.033], [-7.587, 14.681, 13.244], [-1.827, 8.912, 13.472], [-8.157, 11.206, 13.468], [-2.174, 5.581, 13.492], [2.601, 4.616, 15.211], [-0.658, 4.002, 15.205], [-3.341, 10.333, 15.314], [0.53, 6.668, 15.263], [-4.538, 7.691, 15.312], [-6.611, 9.718, 15.356], [1.398, 1.919, 15.333], [-5.42, 12.393, 15.474], [-7.535, 14.66, 17.082], [-1.778, 8.828, 17.027], [-8.053, 11.247, 17.124], [-2.197, 5.461, 17.017], [-6.844, 8.089, 17.694], [-1.005, 2.361, 17.591], [-4.915, 10.021, 17.685], [0.923, 4.289, 17.592], [-5.739, 12.792, 18.125], [0.111, 7.021, 17.969], [-9.85, 13.121, 18.041], [-4.073, 7.265, 17.993], [-7.019, 10.224, 19.581], [-1.176, 4.405, 19.576], [2.965, 4.149, 19.609], [-2.776, 9.848, 19.615], [-9.735, 11.06, 20.036], [-3.898, 5.203, 20.018], [-7.818, 12.99, 20.047], [-1.954, 7.117, 19.942], [0.647, 2.603, 20.555], [-5.062, 8.342, 20.515], [-4.735, 11.711, 20.576], [1.112, 5.955, 20.522]]}, "structure_relaxed_in_r2scan": {"lattice_angstrom": [[3.854, 3.854, 0.0], [-11.561, 11.561, 0.0], [-0.117, 2.704, 35.906]], "species": ["Ge", "Zr", "Zr", "Zr", "Ge", "Ge", "Ge", "P", "Zr", "Zr", "Zr", "Zr", "Zr", "Zr", "Zr", "P", "P", "P", "P", "Zr", "Zr", "P", "Ga", "Ga", "Ga", "Ga", "Ga", "P", "P", "P", "P", "P", "P", "Ga", "Ga", "Ga", "Ga", "Ga", "Ga", "Ga", "P", "P", "P", "P", "P", "P", "Ga", "Ga", "Ga", "Ga", "Ga", "Ga", "P", "P", "P", "P", "P", "P", "Ga", "Ga", "Ga", "Ga", "Ga", "Ga", "P", "P", "P", "P", "P", "P", "Ga", "Ga", "Ga", "Ga", "Ga", "Ga", "P", "P", "P", "P", "P", "P", "Ga", "Ga", "Ga", "Ga", "Ga", "Ga", "P", "P", "P", "P", "P", "P", "Ga", "Ga", "Ga", "Ga", "Ga", "Ga", "P", "P", "P", "P", "P", "P", "Ga", "Ga", "Ga", "Ga", "Zr", "Ga", "Ga", "P", "P", "P", "P", "P", "Zr", "P", "Zr", "Zr", "Zr", "P", "Zr", "Zr", "Zr", "Zr", "Ge", "Ge", "Ge", "Zr", "Zr", "Ge", "Zr", "Zr", "Zr", "Zr", "Zr", "Zr", "Zr", "Zr", "Zr", "Zr", "Ge", "Ge", "Ge", "Ge", "Ge", "Ge", "Ge", "Ge", "Zr", "Zr", "Zr", "Zr", "Zr", "Zr", "Zr", "Zr"], "cartesian_positions_angstrom": [[-0.3, 4.664, -13.554], [-7.257, 7.989, -13.641], [-1.416, 1.986, -13.595], [-8.222, 12.756, -13.57], [-6.08, 10.667, -13.541], [-9.34, 10.005, -13.531], [-3.385, 4.158, -13.624], [-2.857, 9.316, -13.54], [-2.187, 6.838, -13.514], [-4.809, 6.166, -12.018], [-4.418, 9.332, -11.5], [-10.664, 11.39, -11.56], [1.225, 3.368, -11.56], [-7.693, 10.356, -11.244], [-5.638, 12.176, -11.111], [-6.725, 7.875, -11.115], [-0.855, 1.669, -11.001], [-8.306, 13.03, -10.946], [-0.19, 5.561, -10.332], [-2.238, 3.997, -11.189], [-1.976, 7.476, -10.276], [-3.902, 5.483, -9.755], [-2.748, 10.061, -9.265], [-9.83, 13.543, -9.026], [-6.016, 9.885, -8.953], [1.731, 5.591, -8.918], [-9.041, 9.91, -8.831], [-1.892, 3.55, -7.363], [-5.738, 11.77, -7.531], [1.988, 3.786, -7.492], [-5.878, 7.83, -7.632], [-1.959, 7.68, -7.519], [-9.619, 11.712, -7.514], [-1.924, 5.524, -8.402], [-7.7, 7.729, -6.147], [-7.658, 11.617, -6.158], [-0.058, 7.698, -6.124], [-3.933, 7.686, -6.211], [0.053, -0.003, -6.122], [0.082, 3.824, -6.093], [-7.708, 9.634, -4.769], [-7.708, 13.488, -4.769], [-3.854, 5.781, -4.769], [-3.854, 9.634, -4.769], [0.0, 1.927, -4.769], [0.0, 5.781, -4.769], [-5.781, 5.781, -3.406], [-5.781, 9.634, -3.406], [1.927, 5.781, -3.406], [-1.927, 5.781, -3.406], [-9.634, 9.634, -3.406], [1.927, 1.927, -3.406], [-5.781, 7.708, -2.044], [-5.781, 11.561, -2.044], [-1.927, 3.854, -2.044], [-1.927, 7.708, -2.044], [-9.634, 11.561, -2.044], [1.927, 3.854, -2.044], [0.0, 7.708, -0.681], [-3.854, 7.708, -0.681], [0.0, 0.0, -0.681], [0.0, 3.854, -0.681], [-3.854, 11.561, -0.681], [-7.708, 11.561, -0.681], [-3.854, 5.781, 0.681], [-3.854, 9.634, 0.681], [0.0, 1.927, 0.681], [0.0, 5.781, 0.681], [-7.708, 9.634, 0.681], [-7.708, 13.488, 0.681], [1.927, 5.781, 2.044], [-1.927, 5.781, 2.044], [-9.634, 9.634, 2.044], [1.927, 1.927, 2.044], [-5.781, 5.781, 2.044], [-5.781, 9.634, 2.044], [-1.927, 3.854, 3.406], [-1.927, 7.708, 3.406], [-9.634, 11.561, 3.406], [1.927, 3.854, 3.406], [-5.781, 7.708, 3.406], [-5.781, 11.561, 3.406], [0.0, 0.0, 4.769], [0.0, 3.854, 4.769], [-3.854, 11.561, 4.769], [-7.708, 11.561, 4.769], [0.0, 7.708, 4.769], [-3.854, 7.708, 4.769], [-0.044, 1.908, 6.139], [-0.105, 5.746, 6.112], [-7.667, 9.672, 6.144], [-7.681, 13.486, 6.153], [-3.864, 5.761, 6.136], [-3.781, 9.654, 6.144], [-5.702, 9.725, 7.468], [1.799, 5.642, 7.442], [1.92, 1.966, 7.47], [-9.581, 9.699, 7.509], [-1.87, 9.568, 7.568], [-2.001, 5.685, 7.56], [-5.576, 7.776, 8.775], [-2.109, 3.652, 8.828], [1.806, 3.784, 8.915], [-5.686, 11.636, 8.908], [-1.938, 7.592, 8.98], [-9.858, 11.698, 8.979], [-7.462, 7.858, 10.052], [-0.164, 3.038, 10.018], [-0.073, 6.969, 10.314], [-3.839, 7.94, 10.377], [-9.603, 9.747, 10.631], [-0.335, 0.332, 10.593], [-8.307, 12.552, 10.721], [-7.036, 10.053, 11.145], [-2.941, 9.854, 11.386], [-0.953, 4.933, 11.339], [-4.115, 7.292, 12.726], [0.186, 7.212, 12.722], [-0.907, 2.433, 12.737], [-9.844, 13.247, 12.768], [0.994, 4.351, 12.985], [-5.126, 10.052, 12.934], [-7.047, 8.131, 12.985], [-5.828, 12.775, 13.032], [-7.545, 14.765, 13.261], [-1.78, 8.892, 13.498], [-8.121, 11.25, 13.407], [-2.173, 5.57, 13.467], [2.619, 4.636, 15.234], [-0.695, 4.001, 15.229], [-3.325, 10.355, 15.301], [0.501, 6.688, 15.276], [-4.508, 7.714, 15.295], [-6.613, 9.759, 15.326], [1.412, 1.932, 15.348], [-5.421, 12.439, 15.456], [-7.544, 14.668, 17.101], [-1.759, 8.854, 17.028], [-8.054, 11.28, 17.112], [-2.215, 5.492, 17.023], [-6.839, 8.122, 17.678], [-1.014, 2.374, 17.598], [-4.91, 10.047, 17.652], [0.914, 4.304, 17.595], [-5.73, 12.797, 18.116], [0.113, 7.038, 17.982], [-9.865, 13.14, 18.049], [-4.082, 7.297, 17.982], [-7.023, 10.237, 19.564], [-1.193, 4.421, 19.575], [2.96, 4.15, 19.598], [-2.779, 9.878, 19.6], [-9.721, 11.057, 20.016], [-3.916, 5.241, 20.015], [-7.819, 12.998, 20.026], [-1.962, 7.141, 19.906], [0.641, 2.61, 20.546], [-5.077, 8.386, 20.498], [-4.712, 11.719, 20.572], [1.103, 5.966, 20.521]]}}, {"contact_face": "(10-10)", "contact_strains_percent": [2.9, -4.7], "area_angstrom2": 89.1, "formula": "Ga48Ge16P55Zr42", "electron_barrier_eV": 1.18, "hole_barrier_eV": 1.05, "interface_energy_J_per_m2": -0.05, "rough_electron_barriers_at_the_semiconductors_upper_and_lower_faces_from_the_field_in_its_middle_eV": [0.99, 1.37], "k_mesh": [4, 2, 1], "largest_force_eV_per_angstrom": 0.057, "relaxation_settled": true, "thickest_mixed_layer_angstrom": 2.4, "contact_atoms": 58, "contact_atoms_over_3.6_angstrom_from_the_semiconductors": 26, "structure_from_the_learned_potential": {"lattice_angstrom": [[7.707, 0.0, 0.0], [0.0, 11.561, 0.0], [0.035, -3.979, 36.249]], "species": ["Zr", "Zr", "Ge", "Ge", "Zr", "Zr", "Ge", "Ge", "P", "Zr", "Zr", "Zr", "Zr", "Zr", "Zr", "Zr", "P", "Zr", "P", "P", "P", "P", "P", "Ga", "Ga", "Ga", "Ga", "Ga", "Ga", "P", "P", "P", "P", "P", "P", "Ga", "Ga", "Ga", "Ga", "Ga", "Ga", "P", "P", "P", "P", "P", "P", "Ga", "Ga", "Ga", "Ga", "Ga", "Ga", "P", "P", "P", "P", "P", "P", "Ga", "Ga", "Ga", "Ga", "Ga", "Ga", "P", "P", "P", "P", "P", "P", "Ga", "Ga", "Ga", "Ga", "Ga", "Ga", "P", "P", "P", "P", "P", "P", "Ga", "Ga", "Ga", "Ga", "Ga", "Ga", "P", "P", "P", "P", "P", "P", "Ga", "Ga", "Ga", "Ga", "Ga", "Ga", "P", "P", "P", "P", "P", "P", "Ga", "Ga", "Ga", "Ga", "Ga", "Zr", "Zr", "Ga", "P", "P", "P", "P", "Zr", "Zr", "P", "P", "Zr", "Zr", "Zr", "Zr", "Zr", "Zr", "Ge", "Zr", "Ge", "Ge", "Ge", "Zr", "Zr", "Zr", "Zr", "Zr", "Zr", "Zr", "Zr", "Zr", "Zr", "Zr", "Ge", "Ge", "Ge", "Ge", "Ge", "Ge", "Ge", "Ge", "Zr", "Zr", "Zr", "Zr", "Zr", "Zr", "Zr", "Zr"], "cartesian_positions_angstrom": [[0.315, 0.373, -13.916], [4.424, 9.2, -13.805], [3.179, 0.41, -13.772], [1.473, 3.256, -13.789], [4.244, 3.243, -13.778], [0.402, 6.449, -13.711], [1.553, 9.205, -13.683], [3.199, 6.389, -13.67], [6.177, 4.836, -13.65], [7.008, 2.952, -12.03], [5.343, 6.564, -11.851], [5.217, 11.864, -11.938], [7.338, 9.284, -11.568], [2.236, 1.882, -11.519], [2.418, 10.642, -11.37], [2.216, 4.839, -11.498], [7.746, 0.359, -11.313], [2.467, 7.811, -11.272], [4.759, 9.299, -11.099], [4.577, 2.762, -11.092], [0.111, 6.715, -11.038], [0.62, 3.35, -9.911], [3.81, 5.982, -9.879], [1.225, 9.418, -9.031], [6.094, 2.283, -9.101], [6.26, 9.687, -8.882], [1.864, 5.454, -8.642], [5.904, 5.977, -8.848], [2.1, 1.797, -8.739], [5.763, 0.171, -7.735], [1.814, 11.338, -7.565], [1.742, 7.579, -7.552], [5.912, 3.999, -7.513], [5.719, 7.858, -7.471], [2.124, 3.645, -7.238], [3.828, -0.013, -6.224], [4.044, 3.869, -6.039], [3.745, 7.709, -6.178], [-0.075, 0.015, -6.17], [0.088, 3.844, -6.077], [-0.088, 7.71, -6.091], [3.854, 1.927, -4.769], [3.854, 5.781, -4.769], [3.854, 9.634, -4.769], [0.0, 1.927, -4.769], [0.0, 5.781, -4.769], [0.0, 9.634, -4.769], [5.781, 9.634, -3.406], [5.781, 1.927, -3.406], [5.781, 5.781, -3.406], [1.927, 9.634, -3.406], [1.927, 1.927, -3.406], [1.927, 5.781, -3.406], [5.781, 0.0, -2.044], [5.781, 3.854, -2.044], [5.781, 7.708, -2.044], [1.927, 0.0, -2.044], [1.927, 3.854, -2.044], [1.927, 7.708, -2.044], [0.0, 7.708, -0.681], [0.0, 0.0, -0.681], [0.0, 3.854, -0.681], [3.854, 7.708, -0.681], [3.854, 0.0, -0.681], [3.854, 3.854, -0.681], [0.0, 9.634, 0.681], [0.0, 1.927, 0.681], [0.0, 5.781, 0.681], [3.854, 9.634, 0.681], [3.854, 1.927, 0.681], [3.854, 5.781, 0.681], [1.927, 5.781, 2.044], [1.927, 9.634, 2.044], [1.927, 1.927, 2.044], [5.781, 5.781, 2.044], [5.781, 9.634, 2.044], [5.781, 1.927, 2.044], [1.927, 7.708, 3.406], [1.927, 0.0, 3.406], [1.927, 3.854, 3.406], [5.781, 7.708, 3.406], [5.781, 0.0, 3.406], [5.781, 3.854, 3.406], [3.854, 3.854, 4.769], [3.854, 7.708, 4.769], [3.854, 0.0, 4.769], [7.708, 3.854, 4.769], [7.708, 7.708, 4.769], [7.708, 0.0, 4.769], [3.874, 5.803, 6.15], [3.796, 9.624, 6.142], [3.814, 1.926, 6.148], [7.787, 5.8, 6.128], [7.662, 9.625, 6.157], [7.717, 1.902, 6.113], [5.848, 5.882, 7.423], [5.789, 1.944, 7.428], [1.876, 1.93, 7.53], [5.709, 9.685, 7.499], [1.882, 9.545, 7.517], [1.979, 5.777, 7.556], [6.043, 3.915, 8.617], [5.542, 0.06, 8.818], [5.85, 7.761, 8.836], [1.621, 11.475, 8.926], [2.022, 3.847, 8.992], [1.858, 7.653, 9.11], [4.254, 3.654, 10.021], [0.021, 4.133, 10.288], [4.051, 7.468, 10.297], [7.28, 11.236, 10.374], [7.466, 8.063, 10.579], [2.684, 1.557, 10.698], [2.085, 9.711, 10.813], [4.664, 10.986, 10.946], [0.175, 2.045, 11.423], [4.44, 5.449, 11.47], [3.909, 8.532, 12.619], [0.858, 5.542, 12.8], [6.458, 9.583, 12.779], [6.298, 3.793, 12.876], [3.952, 2.302, 12.918], [1.02, 10.888, 12.939], [6.218, 6.687, 12.978], [6.286, 0.876, 13.068], [3.497, 11.136, 13.423], [1.454, 8.123, 13.602], [3.227, 4.964, 13.658], [1.47, 2.122, 13.701], [5.395, 5.182, 15.296], [4.208, 8.082, 15.295], [7.025, 8.128, 15.301], [5.458, 10.913, 15.334], [7.062, 2.354, 15.372], [0.493, 5.144, 15.423], [4.268, 2.247, 15.494], [0.56, 10.948, 15.468], [3.391, 5.191, 17.173], [3.39, 10.943, 17.155], [1.371, 2.329, 17.226], [1.364, 8.056, 17.119], [6.23, 3.742, 17.725], [6.234, 9.52, 17.686], [6.231, 6.625, 17.645], [6.229, 0.849, 17.744], [3.86, 2.282, 18.212], [3.862, 8.066, 18.085], [0.895, 5.184, 18.156], [0.907, 10.994, 18.179], [4.762, 5.208, 19.689], [4.71, 10.936, 19.683], [7.745, 2.335, 19.727], [7.717, 8.062, 19.629], [2.384, 6.62, 20.123], [2.378, 0.855, 20.233], [2.397, 3.762, 20.189], [2.38, 9.492, 20.108], [7.262, 5.19, 20.681], [7.224, 10.97, 20.634], [5.223, 2.337, 20.694], [5.227, 8.062, 20.635]]}, "structure_relaxed_in_r2scan": {"lattice_angstrom": [[7.707, 0.0, 0.0], [0.0, 11.561, 0.0], [0.052, -3.992, 36.225]], "species": ["Zr", "Zr", "Ge", "Ge", "Zr", "Zr", "Ge", "Ge", "P", "Zr", "Zr", "Zr", "Zr", "Zr", "Zr", "Zr", "P", "Zr", "P", "P", "P", "P", "P", "Ga", "Ga", "Ga", "Ga", "Ga", "Ga", "P", "P", "P", "P", "P", "P", "Ga", "Ga", "Ga", "Ga", "Ga", "Ga", "P", "P", "P", "P", "P", "P", "Ga", "Ga", "Ga", "Ga", "Ga", "Ga", "P", "P", "P", "P", "P", "P", "Ga", "Ga", "Ga", "Ga", "Ga", "Ga", "P", "P", "P", "P", "P", "P", "Ga", "Ga", "Ga", "Ga", "Ga", "Ga", "P", "P", "P", "P", "P", "P", "Ga", "Ga", "Ga", "Ga", "Ga", "Ga", "P", "P", "P", "P", "P", "P", "Ga", "Ga", "Ga", "Ga", "Ga", "Ga", "P", "P", "P", "P", "P", "P", "Ga", "Ga", "Ga", "Ga", "Ga", "Zr", "Zr", "Ga", "P", "P", "P", "P", "Zr", "Zr", "P", "P", "Zr", "Zr", "Zr", "Zr", "Zr", "Zr", "Ge", "Zr", "Ge", "Ge", "Ge", "Zr", "Zr", "Zr", "Zr", "Zr", "Zr", "Zr", "Zr", "Zr", "Zr", "Zr", "Ge", "Ge", "Ge", "Ge", "Ge", "Ge", "Ge", "Ge", "Zr", "Zr", "Zr", "Zr", "Zr", "Zr", "Zr", "Zr"], "cartesian_positions_angstrom": [[0.355, 0.407, -13.866], [4.38, 9.172, -13.75], [3.183, 0.445, -13.774], [1.433, 3.338, -13.772], [4.206, 3.319, -13.77], [0.42, 6.425, -13.696], [1.537, 9.186, -13.692], [3.206, 6.346, -13.67], [6.182, 4.841, -13.658], [6.956, 2.915, -12.011], [5.378, 6.538, -11.846], [5.211, 11.882, -11.92], [7.351, 9.296, -11.538], [2.212, 1.89, -11.512], [2.42, 10.639, -11.355], [2.183, 4.852, -11.458], [7.748, 0.334, -11.299], [2.496, 7.832, -11.241], [4.778, 9.341, -11.095], [4.518, 2.857, -11.13], [0.147, 6.731, -11.046], [0.582, 3.323, -9.913], [3.822, 6.0, -9.872], [1.294, 9.455, -9.022], [6.109, 2.256, -9.16], [6.294, 9.681, -8.866], [1.864, 5.519, -8.639], [5.929, 5.952, -8.869], [2.168, 1.776, -8.783], [5.77, 0.159, -7.726], [1.828, 11.361, -7.543], [1.774, 7.622, -7.533], [5.902, 3.968, -7.539], [5.743, 7.829, -7.477], [2.103, 3.662, -7.282], [3.838, -0.017, -6.231], [4.026, 3.867, -6.065], [3.769, 7.714, -6.175], [-0.071, 0.017, -6.177], [0.081, 3.843, -6.104], [-0.069, 7.707, -6.09], [3.854, 1.927, -4.769], [3.854, 5.781, -4.769], [3.854, 9.634, -4.769], [0.0, 1.927, -4.769], [0.0, 5.781, -4.769], [0.0, 9.634, -4.769], [5.781, 9.634, -3.406], [5.781, 1.927, -3.406], [5.781, 5.781, -3.406], [1.927, 9.634, -3.406], [1.927, 1.927, -3.406], [1.927, 5.781, -3.406], [5.781, 0.0, -2.044], [5.781, 3.854, -2.044], [5.781, 7.708, -2.044], [1.927, 0.0, -2.044], [1.927, 3.854, -2.044], [1.927, 7.708, -2.044], [0.0, 7.708, -0.681], [0.0, 0.0, -0.681], [0.0, 3.854, -0.681], [3.854, 7.708, -0.681], [3.854, 0.0, -0.681], [3.854, 3.854, -0.681], [0.0, 9.634, 0.681], [0.0, 1.927, 0.681], [0.0, 5.781, 0.681], [3.854, 9.634, 0.681], [3.854, 1.927, 0.681], [3.854, 5.781, 0.681], [1.927, 5.781, 2.044], [1.927, 9.634, 2.044], [1.927, 1.927, 2.044], [5.781, 5.781, 2.044], [5.781, 9.634, 2.044], [5.781, 1.927, 2.044], [1.927, 7.708, 3.406], [1.927, 0.0, 3.406], [1.927, 3.854, 3.406], [5.781, 7.708, 3.406], [5.781, 0.0, 3.406], [5.781, 3.854, 3.406], [3.854, 3.854, 4.769], [3.854, 7.708, 4.769], [3.854, 0.0, 4.769], [7.708, 3.854, 4.769], [7.708, 7.708, 4.769], [7.708, 0.0, 4.769], [3.869, 5.8, 6.141], [3.804, 9.626, 6.143], [3.803, 1.919, 6.15], [7.784, 5.796, 6.128], [7.674, 9.629, 6.146], [7.711, 1.907, 6.115], [5.837, 5.855, 7.424], [5.779, 1.932, 7.427], [1.866, 1.938, 7.55], [5.725, 9.657, 7.495], [1.886, 9.525, 7.526], [1.983, 5.772, 7.566], [5.964, 3.888, 8.63], [5.621, 0.038, 8.818], [5.838, 7.737, 8.835], [1.695, 11.462, 8.937], [1.986, 3.86, 8.997], [1.826, 7.666, 9.07], [4.216, 3.664, 10.092], [-0.021, 4.171, 10.264], [4.042, 7.554, 10.328], [7.355, 11.18, 10.354], [7.462, 8.084, 10.568], [2.633, 1.592, 10.746], [2.153, 9.686, 10.881], [4.677, 10.997, 10.929], [0.204, 2.082, 11.45], [4.475, 5.485, 11.503], [3.921, 8.559, 12.697], [0.88, 5.61, 12.876], [6.488, 9.566, 12.8], [6.357, 3.818, 12.872], [3.987, 2.284, 12.899], [1.054, 10.896, 12.954], [6.231, 6.701, 13.036], [6.348, 0.877, 13.08], [3.536, 11.151, 13.404], [1.478, 8.169, 13.634], [3.207, 4.93, 13.663], [1.511, 2.091, 13.739], [5.373, 5.188, 15.32], [4.222, 8.088, 15.315], [7.041, 8.165, 15.339], [5.456, 10.922, 15.357], [7.081, 2.371, 15.384], [0.49, 5.174, 15.442], [4.287, 2.243, 15.472], [0.568, 10.974, 15.456], [3.393, 5.175, 17.208], [3.38, 10.969, 17.152], [1.384, 2.337, 17.223], [1.37, 8.039, 17.166], [6.243, 3.749, 17.732], [6.233, 9.531, 17.708], [6.234, 6.625, 17.662], [6.236, 0.858, 17.73], [3.87, 2.286, 18.186], [3.87, 8.082, 18.103], [0.894, 5.201, 18.174], [0.907, 10.981, 18.177], [4.766, 5.203, 19.714], [4.705, 10.963, 19.674], [7.748, 2.326, 19.717], [7.722, 8.07, 19.655], [2.393, 6.624, 20.124], [2.373, 0.864, 20.198], [2.403, 3.76, 20.162], [2.377, 9.495, 20.117], [7.258, 5.201, 20.69], [7.219, 10.97, 20.622], [5.237, 2.34, 20.668], [5.236, 8.091, 20.637]]}}], "notes_on_the_results": {"notes": ["in cells 1 and 2 the two interfaces together are rich in the semiconductor's anions, as the search could choose among a face's endings and add atoms; a real contact with fewer to draw on could have another barrier", "in all of its cells the two crystals have mixed, so the interface isn't abrupt: the barrier there is that of the mixed layer found, and not of the contact's own crystal and face, and the interface energy includes the heat of that reaction, as far as this thin cell and short search let it go", "the search could add or remove atoms at the chemical potentials given, as if from a reservoir, and the interface energy includes what that gained; had the two crystals been their only source, with pure elements left over, the same cells would give 1.30 J/m², or less if those elements reacted in turn"]}, "run_times": ["structure search with the learned potential PET-MAD, 2 runs (160 to 161 atoms): 839 to 952 s each on 16 vCPUs (AMD EPYC).", "r²SCAN relaxation in our DFT code, 2 runs (160 to 161 atoms): 231 to 270 s each on 16 vCPUs (AMD EPYC, Intel Xeon).", "r²SCAN single point in our DFT code (160 atoms): 936 s on 16 vCPUs (AMD EPYC).", "r²SCAN single point in our DFT code (161 atoms): 179 s on 16 vCPUs (Intel Xeon)."]}